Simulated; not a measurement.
{"property": "hyperfine couplings of a paramagnetic defect, as ESR and ENDOR would see them", "host": "wurtzite AlN", "formula": "AlN", "defect": "Ca on a site of Al next to Ga on a site of Al", "symbol": "Ca_Al–Ga_Al", "charge": 1, "spin_S": "1", "method": "Every coupling is calculated by DFT, and not measured, in the plane-wave PAW program VASP 6.6.1 (a patched build), with the tensors as in Szász, Hornos, Marsman and Gali (Phys. Rev. B 88, 075202). Each is under its method's name: the screened hybrid HSE06; DD-PBE0, an unscreened hybrid with a share of 1/ε∞ = 0.236 of exact exchange (with ε∞ from r²SCAN in our DFT code); the meta-GGA r²SCAN; or the GGA PBEsol. With less exact exchange a trapped carrier tends to spread further. The cell has 160 sites, on r²SCAN's lattice from our DFT code, with the Γ point alone, a cutoff of 405 eV and the PAW files Al_GW, Ca_sv_GW, Ga_d_GW and N. The starting structure and the spin came from an earlier search over sites, shapes and spins, in r²SCAN and HSE06 in our DFT code. HSE06 relaxed it at that spin, aiming at forces under 0.05 eV/Å. Each method was then made self-consistent at that one structure and spin, from HSE06's orbitals. To show the one k-point's error, which is probably smaller in the hybrids, PBEsol was also run on a 2×2×2 Monkhorst–Pack mesh. The contact term includes VASP's perturbative term for the core's polarisation at N, which VASP finds with a GGA's potential in every method. It leaves out the frozen core's polarisation at Al, Ca and Ga. No zero-field splitting is given, since this method can't give one for spins on heavier atoms or on separate anions. The calculation is scalar-relativistic, with no spin–orbit coupling, and so has no g shift and no orbital term. It has no vibrations either. Nuclear spins, moments and abundances are from EasySpin's table, after Stone (IAEA INDC(NDS)-0658 and 0650).", "lab_check": "For nuclei other than transition-metal guests' own, the method passed its check against 73 measured couplings of 45 centres: HSE06's median error in a coupling's size was 7%, with 65 within 30%. DD-PBE0's was 7%, r²SCAN's 10% and PBEsol's 19%. HSE06's median error in 16 measured quadrupole couplings' sizes was 8%, and 58 of 71 centres had the point group of their source's model. Signs weren't checked, and many of the measured values were read from abstracts or from others' tables. Another 8 measured centres have no finished calculation.", "known_error": "In tests in HSE06 on a few centres, the largest coupling of the atom with the most spin changed by up to 7% in a cell twice as large (5 centres, in SiC, AlN, Si₃N₄ and HfO₂), by up to 3% with a higher cutoff and finer grids (9 centres), and by under 1% when relaxed further (10). In the first two of those tests, weaker couplings changed by up to 11% and 6%. All of those were at the Γ point. For five more centres in smaller cells of InGaZnO₄, In₂O₃ and ZnO, three of them at a mean-value point, the higher cutoff and finer grids changed none by over 4%. In narrower gaps the spin reaches further, and the errors are larger: for Se⁺ in Si, in PBEsol, 512 sites on a mesh changed the nearest Si's coupling by about 20%, and a weaker one by over a factor of two. Each PAW file was tested on a few small radicals or free ions, against all-electron X2C in PySCF in the same functional, with the coupling's operator by our own code. Each isotope below has VASP's error in a for the worst test with s-like spin, and for the worst with pure p or d spin, whose a comes from polarisation alone, where there was such a test. Those errors are percentages of the all-electron HSE06 value, and a positive one lies on the side away from zero. With p or d spin, much of r²SCAN's and PBEsol's difference from HSE06 in a is this error in the core's treatment, so b and the atoms' spins compare the functionals more fairly. The field gradients weren't tested in that way. Quadrupole couplings of B, Zn, Ga, Ge and In may be somewhat off. Searching 61 defects again, with three times the random moves, found a lower state at 7 of their 183 stable charges (4%).", "definitions": "Couplings are for H = S·A·I, with the state's whole spin S, and include the sign of the isotope's magnetic moment. The isotropic part a is the contact term. The axial part b is half of the dipolar principal value of largest size, so an axial tensor has a + 2b along its axis and a − b across it. At g = 2, 28.0 MHz splits a line by 1 mT. Vzz is the electric field gradient's principal value of largest size, and η is |Vxx − Vyy|/|Vzz|. In the methods other than HSE06, b and Vzz are from the principal values whose axes lie nearest to HSE06's. An atom's spin is the net spin, in electrons, of all the space that is nearer to it than to any other atom, so a vacancy's is shared among its neighbours. The parts by angular momentum are those within its PAW sphere, which misses much of a diffuse orbital and can take in some of a neighbour's. Places are in Å from the defect's middle. They and the axes are in the Cartesian frame of the primitive cell below. A small v is a vacancy.", "notes": ["The quadrupole coupling of Al may be somewhat too small, through its PAW file."], "structure_in_HSE06": {"in_words": "One Ca lies on a 4-fold site of Al, with 5 N at 2.16 to 2.86 Å. One Ga lies on a 4-fold site of Al, with 4 N at 1.92 to 1.95 Å. Those two atoms are 3.21 Å apart.", "atoms_as_element_x_y_z_spin": ["Ca -1.60 0.06 -0.09 0.10", "Ga 1.60 -0.06 0.09 -0.01", "N 1.49 -1.86 -0.56 0.00", "N 3.12 0.91 -0.57 0.06", "N 1.50 -0.01 2.01 0.00", "N 0.26 1.11 -0.70 0.76", "N -1.61 -2.04 -0.62 0.03", "N -1.61 0.00 2.13 0.01", "N -3.49 1.08 -0.68 0.75"]}, "spin_on_all_atoms_by_element": {"HSE06": {"Al": 0.0, "Ca": 0.1, "Ga": -0.01, "N": 1.91}, "DD-PBE0": {"Al": 0.0, "Ca": 0.1, "Ga": -0.01, "N": 1.91}, "r²SCAN": {"Al": -0.01, "Ca": 0.1, "Ga": -0.01, "N": 1.92}, "PBEsol": {"Al": 0.03, "Ca": 0.09, "Ga": 0.0, "N": 1.88}, "PBEsol on the mesh": {"Al": 0.03, "Ca": 0.09, "Ga": 0.0, "N": 1.88}}, "isotopes": {"⁶⁹Ga": {"I": "3/2", "γ/2π_MHz/T": 10.248, "Q_barn": 0.171, "natural_abundance_percent": 60.108, "tests_on_radicals": {"with s-like spin": {"all_electron_a_in_HSE06_MHz": 1783, "VASP's_error_percent": {"HSE06": -1, "r²SCAN": -3, "PBEsol": 0}}, "with pure p spin": {"all_electron_a_in_HSE06_MHz": -310, "VASP's_error_percent": {"HSE06": 22, "r²SCAN": 31, "PBEsol": 5}}, "VASP's_error_in_b_in_HSE06_percent": -2}}, "⁴³Ca": {"I": "7/2", "γ/2π_MHz/T": -2.869, "Q_barn": -0.0408, "natural_abundance_percent": 0.135, "tests_on_radicals": {"with s-like spin": {"all_electron_a_in_HSE06_MHz": -299, "VASP's_error_percent": {"HSE06": 2, "r²SCAN": 3, "PBEsol": 3}}, "VASP's_error_in_b_in_HSE06_percent": -3}}, "¹⁴N": {"I": "1", "γ/2π_MHz/T": 3.078, "Q_barn": 0.02044, "natural_abundance_percent": 99.632, "tests_on_radicals": {"with s-like spin": {"all_electron_a_in_HSE06_MHz": 127, "VASP's_error_percent": {"HSE06": 2, "r²SCAN": 13, "PBEsol": 5}}, "with pure p spin": {"all_electron_a_in_HSE06_MHz": 26.2, "VASP's_error_percent": {"HSE06": 6, "r²SCAN": 67, "PBEsol": 22}}, "VASP's_error_in_b_in_HSE06_percent": 3}}, "²⁷Al": {"I": "5/2", "γ/2π_MHz/T": 11.103, "Q_barn": 0.1466, "natural_abundance_percent": 100.0, "tests_on_radicals": {"with s-like spin": {"all_electron_a_in_HSE06_MHz": 640, "VASP's_error_percent": {"HSE06": -1, "r²SCAN": -5, "PBEsol": 0}}, "with pure p spin": {"all_electron_a_in_HSE06_MHz": -118, "VASP's_error_percent": {"HSE06": 4, "r²SCAN": 11, "PBEsol": -4}}, "VASP's_error_in_b_in_HSE06_percent": 0}}}, "about_the_shells": "No symmetry was imposed on the runs. The approximate point group has those of the crystal's operations that keep the nearby atoms within 0.07 Å (0.2 Å in a flexible network, if its bonds match), and the main spins and their couplings within 15%, in HSE06 or on a mesh if one was run. Spins and tensors are averaged over it, since the supercell and its k-point often have less symmetry than the defect. Where they split like nuclei by more than that, the group found is too low. A shell is the nuclei of one element that lie about as far from the defect's middle and whose principal values match within about 5% of the largest, by symmetry or by chance. Its values are their mean, and its place, neighbours and axis are those of one of them. Only the defect's own atoms, those with the most spin and the most strongly coupled are given, and none that lies nearly as close to the defect's image in the next cell. The values are for one frozen structure, whose spin can be gathered on fewer atoms than ESR finds. A real centre that hops or tunnels between like distortions shows their average, and one on another of the host's sites may differ.", "approximate_point_group": "C1", "shells": [{"nucleus": "⁶⁹Ga", "count": 1, "role": "the defect's own", "place_Å": "1.60 -0.06 0.09", "from_the_nearest_atom_with_the_most_spin_Å": 1.95, "neighbours": "4 N at 1.92 to 1.95 Å", "spin_on_each_atom": {"HSE06": -0.007, "DD-PBE0": -0.006, "r²SCAN": -0.006, "PBEsol": -0.002, "PBEsol on the mesh": -0.001}, "spin_in_its_sphere_in_HSE06": {"s": -0.005, "p": -0.01, "d": 0.009}, "isotropic_a_MHz": {"HSE06": -44.1, "DD-PBE0": -43.6, "r²SCAN": -41.9, "PBEsol": -31.5, "PBEsol on the mesh": -33.9}, "axial_b_MHz": {"HSE06": 0.91, "DD-PBE0": 0.95, "r²SCAN": 1.37, "PBEsol": 1.96, "PBEsol on the mesh": 2.12}, "principal_values_in_HSE06_MHz": [-45.1, -44.9, -42.3], "axis_of_b_in_HSE06": "0.96 0.22 -0.18", "quadrupole_coupling_eQVzz/h_MHz": {"HSE06": 21.8, "DD-PBE0": 21.8, "r²SCAN": 19.4, "PBEsol": 15.7, "PBEsol on the mesh": 16.4}, "η_in_HSE06": 0.26}, {"nucleus": "⁴³Ca", "count": 1, "role": "the defect's own", "place_Å": "-1.60 0.06 -0.09", "from_the_nearest_atom_with_the_most_spin_Å": 2.22, "neighbours": "5 N at 2.16 to 2.86 Å", "spin_on_each_atom": {"HSE06": 0.099, "DD-PBE0": 0.099, "r²SCAN": 0.096, "PBEsol": 0.091, "PBEsol on the mesh": 0.089}, "spin_in_its_sphere_in_HSE06": {"s": 0.016, "p": 0.023, "d": 0.068}, "isotropic_a_MHz": {"HSE06": -22.1, "DD-PBE0": -21.7, "r²SCAN": -11.5, "PBEsol": 4.66, "PBEsol on the mesh": 2.23}, "axial_b_MHz": {"HSE06": 3.45, "DD-PBE0": 3.45, "r²SCAN": 3.51, "PBEsol": 3.39, "PBEsol on the mesh": 3.52}, "principal_values_in_HSE06_MHz": [-28.1, -23.0, -15.2], "axis_of_b_in_HSE06": "0.00 0.43 0.90", "quadrupole_coupling_eQVzz/h_MHz": {"HSE06": -3.86, "DD-PBE0": -3.85, "r²SCAN": -3.18, "PBEsol": -2.62, "PBEsol on the mesh": -2.58}, "η_in_HSE06": 0.94}, {"nucleus": "¹⁴N", "count": 1, "role": "the one with the most spin in HSE06", "place_Å": "0.26 1.11 -0.70", "neighbours": "2 Al at 1.90 to 1.93 Å, 1 Ga at 1.95 Å and 1 Ca at 2.22 Å", "spin_on_each_atom": {"HSE06": 0.758, "DD-PBE0": 0.755, "r²SCAN": 0.694, "PBEsol": 0.535, "PBEsol on the mesh": 0.551}, "spin_in_its_sphere_in_HSE06": {"s": 0.018, "p": 0.499}, "isotropic_a_MHz": {"HSE06": 12.1, "DD-PBE0": 11.8, "r²SCAN": 21.8, "PBEsol": 7.53, "PBEsol on the mesh": 7.78}, "core's_part_of_a_in_HSE06_MHz": -17.9, "axial_b_MHz": {"HSE06": 18.0, "DD-PBE0": 18.0, "r²SCAN": 16.9, "PBEsol": 12.6, "PBEsol on the mesh": 12.8}, "principal_values_in_HSE06_MHz": [48.1, -6.05, -5.77], "axis_of_b_in_HSE06": "0.84 0.46 -0.31", "quadrupole_coupling_eQVzz/h_MHz": {"HSE06": 4.9, "DD-PBE0": 4.89, "r²SCAN": 4.32, "PBEsol": 2.85, "PBEsol on the mesh": 2.93}, "η_in_HSE06": 0.22}, {"nucleus": "¹⁴N", "count": 1, "place_Å": "-3.49 1.08 -0.68", "from_the_nearest_atom_with_the_most_spin_Å": 3.75, "neighbours": "3 Al at 1.91 to 1.94 Å and 1 Ca at 2.23 Å", "spin_on_each_atom": {"HSE06": 0.755, "DD-PBE0": 0.752, "r²SCAN": 0.688, "PBEsol": 0.523, "PBEsol on the mesh": 0.54}, "spin_in_its_sphere_in_HSE06": {"s": 0.018, "p": 0.494}, "isotropic_a_MHz": {"HSE06": 11.2, "DD-PBE0": 10.9, "r²SCAN": 20.6, "PBEsol": 6.92, "PBEsol on the mesh": 7.17}, "core's_part_of_a_in_HSE06_MHz": -17.7, "axial_b_MHz": {"HSE06": 17.9, "DD-PBE0": 17.8, "r²SCAN": 16.7, "PBEsol": 12.2, "PBEsol on the mesh": 12.5}, "principal_values_in_HSE06_MHz": [46.9, -6.64, -6.61], "axis_of_b_in_HSE06": "0.83 -0.46 0.32", "quadrupole_coupling_eQVzz/h_MHz": {"HSE06": 5.24, "DD-PBE0": 5.23, "r²SCAN": 4.67, "PBEsol": 3.2, "PBEsol on the mesh": 3.31}, "η_in_HSE06": 0.02}, {"nucleus": "²⁷Al", "count": 1, "place_Å": "-0.01 2.82 0.09", "from_the_nearest_atom_with_the_most_spin_Å": 1.9, "neighbours": "4 N at 1.85 to 1.90 Å", "spin_on_each_atom": {"HSE06": -0.005, "DD-PBE0": -0.005, "r²SCAN": -0.006, "PBEsol": -0.001, "PBEsol on the mesh": -0.002}, "spin_in_its_sphere_in_HSE06": {"s": -0.003, "p": -0.006, "d": 0.003}, "isotropic_a_MHz": {"HSE06": -14.2, "DD-PBE0": -14.1, "r²SCAN": -13.4, "PBEsol": -9.68, "PBEsol on the mesh": -9.83}, "axial_b_MHz": {"HSE06": 0.43, "DD-PBE0": 0.43, "r²SCAN": 0.29, "PBEsol": 0.23, "PBEsol on the mesh": 0.25}, "principal_values_in_HSE06_MHz": [-14.8, -14.4, -13.3], "axis_of_b_in_HSE06": "-0.01 0.91 0.42", "quadrupole_coupling_eQVzz/h_MHz": {"HSE06": 6.42, "DD-PBE0": 6.41, "r²SCAN": 5.7, "PBEsol": 4.91, "PBEsol on the mesh": 4.95}, "η_in_HSE06": 0.66}, {"nucleus": "²⁷Al", "count": 1, "place_Å": "-3.20 2.81 0.09", "from_the_nearest_atom_with_the_most_spin_Å": 3.93, "neighbours": "4 N at 1.85 to 1.91 Å", "spin_on_each_atom": {"HSE06": -0.005, "DD-PBE0": -0.005, "r²SCAN": -0.006, "PBEsol": -0.001, "PBEsol on the mesh": -0.002}, "spin_in_its_sphere_in_HSE06": {"s": -0.003, "p": -0.006, "d": 0.003}, "isotropic_a_MHz": {"HSE06": -14.0, "DD-PBE0": -13.9, "r²SCAN": -13.2, "PBEsol": -9.56, "PBEsol on the mesh": -9.63}, "axial_b_MHz": {"HSE06": 0.41, "DD-PBE0": 0.41, "r²SCAN": 0.28, "PBEsol": 0.21, "PBEsol on the mesh": 0.23}, "principal_values_in_HSE06_MHz": [-14.6, -14.3, -13.2], "axis_of_b_in_HSE06": "0.04 0.92 0.38", "quadrupole_coupling_eQVzz/h_MHz": {"HSE06": 6.48, "DD-PBE0": 6.47, "r²SCAN": 5.71, "PBEsol": 4.85, "PBEsol on the mesh": 4.91}, "η_in_HSE06": 0.7}, {"nucleus": "²⁷Al", "count": 1, "place_Å": "-4.82 -0.05 0.08", "from_the_nearest_atom_with_the_most_spin_Å": 5.27, "neighbours": "4 N at 1.86 to 1.91 Å", "spin_on_each_atom": {"HSE06": -0.004, "DD-PBE0": -0.004, "r²SCAN": -0.005, "PBEsol": -0.001, "PBEsol on the mesh": -0.001}, "spin_in_its_sphere_in_HSE06": {"s": -0.003, "p": -0.006, "d": 0.003}, "isotropic_a_MHz": {"HSE06": -12.7, "DD-PBE0": -12.6, "r²SCAN": -11.6, "PBEsol": -8.34, "PBEsol on the mesh": -9.42}, "axial_b_MHz": {"HSE06": 0.49, "DD-PBE0": 0.49, "r²SCAN": 0.34, "PBEsol": 0.27, "PBEsol on the mesh": 0.31}, "principal_values_in_HSE06_MHz": [-13.3, -13.1, -11.7], "axis_of_b_in_HSE06": "0.74 0.56 -0.37", "quadrupole_coupling_eQVzz/h_MHz": {"HSE06": 6.58, "DD-PBE0": 6.57, "r²SCAN": 5.82, "PBEsol": 4.97, "PBEsol on the mesh": 5.11}, "η_in_HSE06": 0.51}, {"nucleus": "²⁷Al", "count": 1, "place_Å": "0.00 0.92 -2.60", "from_the_nearest_atom_with_the_most_spin_Å": 1.93, "neighbours": "4 N at 1.85 to 1.93 Å", "spin_on_each_atom": {"HSE06": -0.002, "DD-PBE0": -0.001, "r²SCAN": -0.003, "PBEsol": 0.002, "PBEsol on the mesh": 0.001}, "spin_in_its_sphere_in_HSE06": {"s": -0.003, "p": -0.005, "d": 0.003}, "isotropic_a_MHz": {"HSE06": -11.4, "DD-PBE0": -11.3, "r²SCAN": -11.2, "PBEsol": -8.12, "PBEsol on the mesh": -8.32}, "axial_b_MHz": {"HSE06": 0.47, "DD-PBE0": 0.47, "r²SCAN": 0.34, "PBEsol": 0.33, "PBEsol on the mesh": 0.33}, "principal_values_in_HSE06_MHz": [-12.0, -11.7, -10.4], "axis_of_b_in_HSE06": "0.25 0.21 0.95", "quadrupole_coupling_eQVzz/h_MHz": {"HSE06": 9.18, "DD-PBE0": 9.17, "r²SCAN": 8.46, "PBEsol": 7.63, "PBEsol on the mesh": 7.68}, "η_in_HSE06": 0.43}], "agreement_between_methods": {"about": "Each is against HSE06. The overlap is 1 − Σ|s − s′|/Σ(|s| + |s′|) over all atoms, and is 1 where their spins are the same. The counts and the mean are over the shells above that have a principal value of 5 MHz or more in HSE06, and the mean is of the changes' sizes, in the principal value whose axis lies nearest to that of HSE06's largest. DD-PBE0 has nearly HSE06's share of exact exchange in this host, so their agreement is little test.", "DD-PBE0": {"overlap_of_the_atoms'_spins": 1.0, "shells_with_the_same_sign_of_a": "8 of 8", "same_strongest_shell": true, "mean_change_in_the_largest_principal_value_percent": 1}, "r²SCAN": {"overlap_of_the_atoms'_spins": 0.93, "shells_with_the_same_sign_of_a": "8 of 8", "same_strongest_shell": true, "mean_change_in_the_largest_principal_value_percent": 12}, "PBEsol": {"overlap_of_the_atoms'_spins": 0.77, "shells_with_the_same_sign_of_a": "7 of 8", "same_strongest_shell": false, "mean_change_in_the_largest_principal_value_percent": 41}}, "host_crystal": {"space_group": "P6_3mc", "primitive_cell_Å": ["3.1071 0.0000 0.0000", "-1.5536 2.6908 0.0000", "0.0000 0.0000 4.9789"], "supercell_matrix": [[-4, 0, 0], [1, -2, 2], [2, 5, 0]], "nearest_image_Å": 12.4}, "run_times": ["a rough start in PBEsol or PBEsol+U, an HSE06 relaxation, and the couplings in HSE06 and then in the three other methods, and in PBEsol on a mesh, in VASP (160 atoms): 3,428 s on 16 vCPUs (AMD EPYC)."]}